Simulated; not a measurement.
{"material": "Mo(110) on B-ended ScB₂(0001) (aluminium diboride structure)", "family": "metal films on borides", "design": {"metal": "Mo(110)", "substrate": "ScB2(0001):B"}, "interface": "Mo(110) on B-ended ScB₂(0001) (aluminium diboride structure)", "metal_structure": "bcc", "model": "A clean film on a clean face, at 0 K. It is strained to a common cell with at least six of its atoms to a layer, and never to a smaller one or a multiple of that, even where the two lattices match, so it usually meets the face at many different sites. The work of adhesion is the work to part them, or twice the metal's surface energy if that is less. The contact angle follows from it by the Young–Dupré equation.", "method": "r²SCAN+rVV10 with PAW at 450 eV, in the DFT code. The learned potential PET-MAD searched for the face's reconstruction and the film's placing, and DFT relaxed the lowest that it found, with the ceramic's lower half held and the film's outer layers rigid. There is no dipole correction. Each material's crystal and surface energy, and an insulator's band edges, were calculated once beforehand, and aren't among this design's timed runs.", "check_against_measurements": {"summary": "The work of adhesion was compared with published wetting, mostly read at second hand (Samsonov 1973, Passerone 2006 and 2007, and others). Nearly all is of liquid drops, whose works were divided by 0.78, the median ratio of the liquids' measured tensions to the calculated surface energies. On 18 pairs, changes were 1.21 J/m² off, against 1.36 for predicting none. All 18 were calculated to wet fully, though 13 were measured at over 90°, perhaps on oxidised faces. Each value is then twice the metal's surface energy, whatever the substrate. With one disputed pair, Cu on TiB₂, the method is no better than predicting no change. The height is unchecked. Those pairs are all on TiB₂, ZrB₂ and HfB₂, so the other borides are unchecked, as are films of Sb, Bi and compounds.", "properties": {"work of adhesion": {"bar": "missed, with an error in a change of 1.21 J/m² where at most 0.45 was allowed, and 55% of signs right where 80% were needed", "least_change_taken_as_resolved": "1.3 J/m²"}}}, "warnings": ["This face's ending names its highest atoms, or an ionic crystal's highest cation, which needn't make up its whole outer plane."], "work_of_adhesion_J_per_m2": 6.22, "work_to_part_J_per_m2": 6.22, "work_to_part_before_sides_relax_J_per_m2": 6.77, "work_to_part_by_PET_MAD_J_per_m2": 5.62, "given_back_as_sides_relax_J_per_m2": {"film": 0.13, "ceramic": 0.42}, "contact_angle_degrees": 32, "metal_surface_energy_J_per_m2": 3.37, "ceramic_surface_energy_mean_of_both_faces_J_per_m2": 3.67, "first_layer_above_highest_ceramic_atom_angstrom": 1.8, "first_layer_to_nearest_ceramic_atom": {"Mo–B": {"least_angstrom": 2.13, "mean_angstrom": 2.2, "film_atoms": 6, "film_atoms_near_the_least": 6, "near_means_within_angstrom": 0.35}, "Mo–Sc": {"least_angstrom": 3.72, "mean_angstrom": 3.83, "film_atoms": 6, "film_atoms_near_the_least": 6, "near_means_within_angstrom": 0.35}}, "in_the_top_angstrom_of_a_cell_of_the_bare_face": "2 B", "area_angstrom2": 42.7, "film_principal_strains": [0.0193, -0.0013], "angle_as_laid_between_film_shortest_in_plane_bond_and_face_shortest_repeat_degrees": 19.1, "k_mesh": [5, 3, 1], "crystals": ["ScB₂ is indexed in P6/mmm, with a = 3.139 Å, c = 3.518 Å, as DFT relaxed it. It started from the Crystallography Open Database's entry 1510831, which PET-MAD relaxed first."], "structure_relaxed_by_PET_MAD": {"cell_angstrom": [[4.709, 2.719, 0.0], [-6.279, 5.438, 0.0], [0.0, 0.0, 28.425]], "elements": ["B", "B", "B", "B", "B", "B", "B", "B", "B", "B", "Sc", "Sc", "Sc", "Sc", "Sc", "B", "B", "B", "B", "B", "B", "B", "B", "B", "B", "Sc", "Sc", "Sc", "Sc", "Sc", "B", "B", "B", "B", "B", "B", "B", "B", "B", "B", "Sc", "Sc", "Sc", "Sc", "Sc", "Mo", "Mo", "Mo", "Mo", "Mo", "Mo", "Mo", "Mo", "Mo", "Mo", "Mo", "Mo", "Mo", "Mo", "Mo", "Mo", "Mo", "Mo", "Mo", "Mo", "Mo", "Mo", "Mo", "Mo"], "positions_angstrom": [[-3.217, 3.637, 14.426], [3.246, 3.651, 14.301], [0.003, 3.539, 14.455], [-1.596, 6.36, 14.082], [1.535, 0.934, 14.332], [-1.571, 4.618, 14.453], [0.032, 1.798, 14.08], [1.652, 4.523, 14.427], [-4.81, 4.507, 14.3], [3.177, 1.783, 14.337], [-3.179, 5.424, 12.562], [-1.585, 2.752, 12.577], [0.019, 5.41, 12.576], [0.002, 0.001, 12.477], [1.613, 2.738, 12.562], [-3.139, 3.621, 10.776], [3.14, 3.631, 10.767], [0.002, 3.622, 10.781], [-1.568, 6.333, 10.76], [1.575, 0.91, 10.762], [-1.569, 4.532, 10.781], [0.002, 1.821, 10.761], [1.572, 4.532, 10.776], [-4.706, 4.522, 10.768], [3.137, 1.806, 10.764], [-3.139, 5.438, 9.002], [-1.57, 2.719, 9.002], [0.0, 5.438, 9.002], [0.0, 0.0, 9.002], [1.57, 2.719, 9.002], [-3.139, 3.625, 7.219], [3.14, 3.625, 7.219], [0.0, 3.625, 7.219], [-1.569, 6.344, 7.219], [1.57, 0.907, 7.219], [-1.57, 4.531, 7.218], [-0.001, 1.812, 7.218], [1.569, 4.531, 7.218], [-4.71, 4.531, 7.218], [3.139, 1.812, 7.218], [-3.139, 5.437, 5.5], [-1.57, 2.718, 5.5], [0.0, 5.437, 5.5], [-1.57, 8.156, 5.5], [1.57, 2.718, 5.5], [-1.917, 3.348, 16.308], [0.096, 1.564, 16.218], [-4.018, 5.236, 16.234], [0.361, 4.817, 16.309], [2.463, 2.935, 16.24], [-1.654, 6.607, 16.22], [-1.832, 4.982, 18.458], [0.278, 3.191, 18.458], [2.362, 1.367, 18.48], [-4.177, 3.652, 18.49], [-2.085, 1.802, 18.49], [0.009, 0.007, 18.484], [-1.954, 3.406, 20.702], [0.138, 1.593, 20.702], [-4.048, 5.218, 20.702], [0.4, 4.765, 20.702], [2.493, 2.952, 20.702], [-1.693, 6.578, 20.702], [-1.824, 4.992, 22.925], [0.269, 3.179, 22.925], [2.362, 1.366, 22.925], [-4.178, 3.632, 22.925], [-2.085, 1.82, 22.925], [0.008, 0.007, 22.925]]}, "structure_relaxed_by_DFT": {"cell_angstrom": [[4.709, 2.719, 0.0], [-6.279, 5.438, 0.0], [0.0, 0.0, 28.425]], "elements": ["B", "B", "B", "B", "B", "B", "B", "B", "B", "B", "Sc", "Sc", "Sc", "Sc", "Sc", "B", "B", "B", "B", "B", "B", "B", "B", "B", "B", "Sc", "Sc", "Sc", "Sc", "Sc", "B", "B", "B", "B", "B", "B", "B", "B", "B", "B", "Sc", "Sc", "Sc", "Sc", "Sc", "Mo", "Mo", "Mo", "Mo", "Mo", "Mo", "Mo", "Mo", "Mo", "Mo", "Mo", "Mo", "Mo", "Mo", "Mo", "Mo", "Mo", "Mo", "Mo", "Mo", "Mo", "Mo", "Mo", "Mo"], "positions_angstrom": [[-3.218, 3.634, 14.356], [3.235, 3.632, 14.222], [0.002, 3.548, 14.374], [-1.596, 6.359, 14.035], [1.548, 0.922, 14.263], [-1.569, 4.607, 14.372], [0.029, 1.796, 14.033], [1.652, 4.521, 14.354], [-4.802, 4.522, 14.224], [3.164, 1.795, 14.266], [-3.176, 5.426, 12.536], [-1.581, 2.74, 12.545], [0.013, 5.414, 12.546], [0.0, -0.001, 12.446], [1.607, 2.729, 12.535], [-3.137, 3.622, 10.763], [3.136, 3.63, 10.75], [-0.001, 3.628, 10.764], [-1.572, 6.336, 10.758], [1.572, 0.91, 10.738], [-1.569, 4.528, 10.764], [0.002, 1.82, 10.757], [1.568, 4.534, 10.763], [-4.705, 4.526, 10.75], [3.138, 1.808, 10.738], [-3.139, 5.438, 9.002], [-1.57, 2.719, 9.002], [0.0, 5.438, 9.002], [0.0, 0.0, 9.002], [1.57, 2.719, 9.002], [-3.139, 3.625, 7.219], [3.14, 3.625, 7.219], [0.0, 3.625, 7.219], [-1.569, 6.344, 7.219], [1.57, 0.907, 7.219], [-1.57, 4.531, 7.218], [-0.001, 1.812, 7.218], [1.569, 4.531, 7.218], [-4.71, 4.531, 7.218], [3.139, 1.812, 7.218], [-3.139, 5.437, 5.5], [-1.57, 2.718, 5.5], [0.0, 5.437, 5.5], [-1.57, 8.156, 5.5], [1.57, 2.718, 5.5], [-1.904, 3.33, 16.208], [0.098, 1.549, 16.149], [-4.026, 5.236, 16.172], [0.344, 4.838, 16.206], [2.464, 2.93, 16.174], [-1.658, 6.618, 16.151], [-1.824, 4.98, 18.378], [0.264, 3.187, 18.379], [2.359, 1.364, 18.377], [-4.165, 3.634, 18.392], [-2.105, 1.813, 18.392], [0.004, 0.005, 18.41], [-1.957, 3.405, 20.588], [0.136, 1.592, 20.588], [-4.05, 5.217, 20.588], [0.398, 4.764, 20.588], [2.491, 2.952, 20.588], [-1.695, 6.577, 20.588], [-1.826, 4.991, 22.811], [0.267, 3.178, 22.811], [2.36, 1.366, 22.811], [-4.18, 3.631, 22.811], [-2.088, 1.819, 22.811], [0.005, 0.006, 22.811]]}, "notes_on_the_results": {"warnings": ["The ceramic's top, from which the height is taken, is at its highest B, and 0.23 Å above the bare face's. Of the atoms in its outer 1 Å, 6 of 10 B have risen by 0.12 to 0.23 Å and 2 of 10 B have sunk by 0.11 Å. The rest have kept their heights within 0.1 Å."]}, "run_times": ["search of a film's placings with PET-MAD (69 atoms): 51 s on 16 vCPUs (Intel Xeon).", "r²SCAN+rVV10 relaxation of a slab, 5 runs (24 to 69 atoms): 40 to 147 s each on 16 vCPUs (AMD EPYC, Intel Xeon)."]}